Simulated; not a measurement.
{"formula": "Ca2Ag", "space_group": "Pnma", "property": "plasma frequency and Fermi velocity", "method": {"name": "r²SCAN", "program": "The DFT code and BoltzTraP2 26.3.1", "known_error": "In our tests on 28 metals, its plasma frequencies missed the measured ones by 13% in the median and were mostly too high, most of all in the magnets Fe and FeSn, at 1.7 and 2.6 times the measured."}, "notes": ["BoltzTraP2 interpolated the bands from 4515 irreducible k-points. The sums over the Fermi surface are at 300 K, without spin–orbit coupling. The plasma frequency is Drude's, unscreened. All electrons are taken to have one mean free path λ, which isn't calculated. Correlations that make electrons heavier are left out."], "values": {"plasma_frequency_eV": 3.57, "rms_fermi_velocity_1e5_m_per_s": 4.77, "resistivity_times_mean_free_path_1e-16_ohm_m2": 19.5, "lowest_plasma_frequency_eV": 3.5, "highest_plasma_frequency_eV": 3.64, "resistivity_times_mean_free_path_along_best_axis_1e-16_ohm_m2": 18.8, "resistivity_times_mean_free_path_along_worst_axis_1e-16_ohm_m2": 20.7}, "structure": {"cell": {"a": 6.186, "b": 4.434, "c": 14.509}, "sites": [["Ca", "4c", 0.131, 0.25, 0.0956], ["Ca", "4c", 0.3659, 0.25, 0.8335], ["Ag", "4c", 0.1366, 0.25, 0.4813]], "relaxed_in": "r²SCAN", "starting_structure": "a guess, made by putting other elements into another crystal's structure, and relaxing or resizing it with learned potentials"}, "ground_state": {"method": "r²SCAN", "program": "dft", "energy_above_hull_meV_per_atom": 30, "magnetic_order": "none"}, "notes_on_the_results": {"notes": ["The plasma frequency is 3.64 eV along b, 3.58 along c and 3.50 along a, with a root mean square of 3.57. On their own k-mesh, these sums have 0.71 states per eV and atom at the Fermi level.", "The resistivity times λ is 18.8 × 10⁻¹⁶ Ω m² along b, 19.3 along a and 20.7 along c, with a harmonic mean of 19.5.", "The remaining notes are on the crystal's structure and ground state.", "Another structure of this formula, one from Alexandria in space group Pnma too but with its atoms arranged differently, lies 19 meV per atom below the crystal."]}, "run_times": {"this_property": ["r²SCAN single point with band energies, 15 runs (12 atoms, 112 k-points): from 15 s (bands at 50 k-points) to 86 s (bands at 1,129 k-points) on 16 vCPUs, summing to 12 min.", "BoltzTraP2, band interpolation and Boltzmann transport, 5 runs (12 atoms, 10 bands): from 3 s (50 irreducible k-points) to 17 s (1,650 irreducible k-points) on 4 vCPUs (AMD EPYC), summing to 33 s.", "BoltzTraP2, band interpolation and Boltzmann transport (12 atoms, 10 bands, 4,515 irreducible k-points): 2.3 min on 32 vCPUs (AMD EPYC).", "Together these used 4.4 vCPU-hours."]}}